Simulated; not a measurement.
{"formula": "Fe3Ga", "space_group": "Fm-3m", "property": "surface energy and work function", "of": {"face": "(1 0 0)", "termination": "half a plane of Fe, with FeGa at 1.45 Å beneath it as cut"}, "method": {"name": "r²SCAN on a slab", "program": "dft", "known_error": "In our r²SCAN tests on four faces of Fe and Ni, work functions were 0.25 to 1.0 eV too low, and Fe's mean surface energy matched measurement; other magnets' are untested."}, "notes": ["The slab was started in the crystal's magnetic order, and no other was tried at the face.", "The surface stress is rough: in our test on one face of a metal, it went from 0.8 to 1.9 N/m with the mesh and the thickness.", "The moments are sizes, for each element's outermost atoms, however deep those lie. Each is within a sphere whose radius is about 0.4 of its atom's shortest bond, so a change in that bond at the face changes the value by that alone.", "The cut leaves half of one plane on each side, and a face that ends in a whole plane can have very different values.", "The cut breaks 47.7 Fe–Fe (2.51 to 2.90 Å) and 35.7 Fe–Ga (2.51 to 2.90 Å) bonds per nm², for the two new faces together.", "The slab is bare and stoichiometric. A learned potential (PET-OMat) chose its cut and starting positions, from which r²SCAN relaxed it. A reconstruction may have been missed, and no other thickness was tried.", "The remaining notes are on the crystal's structure and ground state.", "A real form can lie above another if it is made at high pressure or temperature. DFT can also misrank two forms, as r²SCAN puts rutile above anatase, and hcp Co above bcc.", "r²SCAN puts the magnetic metals Cr, Fe and Co too low in energy beside many of their compounds, so one that has been made can seem unstable, most of all where that element is among its competing phases.", "r²SCAN can give a metal moments that are too large, or that the real one lacks, and can choose the wrong order."], "structure": {"cell": {"a": 5.794}, "sites": [["Fe", "4a", 0, 0, 0], ["Fe", "8c", 0.25, 0.25, 0.25], ["Ga", "4b", 0.5, 0.5, 0.5]], "relaxed_in": "r²SCAN", "starting_structure": "a calculated one from the Materials Project", "slab": {"atoms": 32, "thickness_A": 11.6, "surface_cell": {"a": 4.1, "b": 8.19, "gamma": 90.0}}}, "values": {"surface_energy_J_per_m2": 2.07, "work_function_eV": 4.19, "tensile_surface_stress_averaged_over_directions_N_per_m": 1.3, "outer_atoms_move_out_from_slab_middle_A": {"Fe": {"least": -0.4, "greatest": -0.13}}, "moment_within_spheres_of_topmost_atoms_μB": {"Fe": {"least": 2.67, "greatest": 3}}, "their_moment_within_spheres_in_the_crystal_μB": {"Fe": 2.71}}, "ground_state": {"method": "r²SCAN", "program": "dft", "energy_above_hull_meV_per_atom": 65, "magnetic_order": "ferromagnetic"}, "notes_on_the_results": {"notes": ["Another cut of this face gives 2.01 J/m², as the mean of its two sides.", "The remaining notes are on the crystal's structure and ground state.", "The crystal lies 65 meV per atom above another structure of this formula, a measured one (COD 1525358) in space group Pm-3m."]}, "run_times": {"this_property": ["The learned potential PET-OMat, first guess at the structure, which DFT may not use (4 atoms): 7 s on 4 vCPUs (AMD EPYC).", "The learned potential PET-OMat, screening and relaxations of candidate slabs, 3 runs (at most 96 atoms): from 16 s (1 face) to 1.8 min (7 faces) on 16 vCPUs, summing to 2.5 min.", "r²SCAN relaxation in a fixed cell, 6 runs (spin-polarised, cell with vacuum): from 66 s (16 atoms, 81 k-points, 4 steps) to 26 min (32 atoms, 54 k-points, 8 steps) on 16 vCPUs, summing to 55 min.", "r²SCAN single point, 8 runs (spin-polarised): from 64 s (16 atoms, 196 k-points, cell with vacuum) to 12 min (32 atoms, 112 k-points, cell with vacuum) on 16 vCPUs, summing to 38 min.", "r²SCAN single point, 3 runs (4 atoms, spin-polarised): from 74 s (3,920 k-points) to 7.8 min (4,480 k-points) on 4 vCPUs (AMD EPYC), summing to 11 min.", "Together these used 26 vCPU-hours.", "These runs were for 6 cuts of its faces together."]}}